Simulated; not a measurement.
{"formula": "Lu2FeTiO6", "space_group": "P-1", "property": "refractive index and optical absorption", "method": {"name": "r²SCAN+U by independent particles, moved to HSE06's gap, without excitons, local fields, phonons or spin–orbit coupling", "program": "dft", "known_error": "We have no test on magnets, and in our tests on 54 other crystals with direct gaps over 1.2 eV, it missed the refractive index measured below the gap by 3% on average."}, "notes": ["In a magnet one shift for all transitions is crude, and those within an ion's own shell, which colour many such crystals, are missing.", "r²SCAN puts lutetium's filled 4f level too high, so it may form the valence top here or mix into it, where a real crystal's doesn't.", "The onsets share the error of HSE06's gap. In our tests on 44 magnetic insulators of 3d metals, HSE06 missed the measured gap, mostly an edge of absorption, by 0.7 eV on average, and was usually too wide.", "The remaining notes are on the crystal's structure and ground state.", "In our tests on oxides, the gap in r²SCAN with a U missed measured ones by 0.5 eV on average, and was about as often too wide as too narrow.", "r²SCAN+U can choose the wrong magnetic order, or give one to a crystal that really has none."], "caution": "Some of these results are doubtful; see the notes after them.", "structure": {"cell": {"a": 5.483, "b": 5.48, "c": 5.475, "alpha": 91.3, "beta": 119.12, "gamma": 119.12}, "sites": [["Lu", "2i", 0.4422, 0.7217, 0.1648], ["Fe", "1a", 0, 0, 0], ["Ti", "1g", 0, 0.5, 0.5], ["O", "2i", 0.0847, 0.3686, 0.229], ["O", "2i", 0.1423, 0.2912, 0.762], ["O", "2i", 0.4695, 0.8468, 0.7585]], "relaxed_in": "r²SCAN+U (U = 2.5 eV on Fe and 1.4 eV on Ti)", "starting_structure": "a calculated one from the Alexandria database"}, "values": {"refractive_index_at_long_wavelengths": 2.18, "electronic_permittivity": 4.75, "refractive_index_at_589_nm": 2.27, "refractive_index_at_589_nm_by_polarisation": {"at 34° from c": 2.23, "at 32° from b": 2.26, "nearly perpendicular to the bc plane": 2.32}, "birefringence_at_long_wavelengths": 0.047, "birefringence_at_589_nm": 0.092, "abbe_number": null, "onset_of_direct_absorption_at_1_per_μm_eV": 2.64, "onset_above_band_gap_eV": 0.07, "onset_of_direct_absorption_at_10_per_μm_eV": 3.94, "direct_absorption_at_589_nm_per_μm": 0, "efficiency_of_an_ideal_solar_cell_0.5_μm_thick_by_direct_absorption_percent": 7.8}, "ground_state": {"method": "r²SCAN+U", "program": "dft", "energy_above_hull_meV_per_atom": 90, "magnetic_order": "antiferromagnetic"}, "notes_on_the_results": {"notes": ["Every transition is moved up by 0.57 eV, which makes the least direct gap 2.59 eV, as in HSE06. That is also its band gap, to within 0.02 eV.", "The transition across r²SCAN+U's least direct gap is forbidden or nearly so: its Kane energy 2|p|²/m is under 0.01 eV. The first transition at that point whose mean Kane energy is 1 eV or more lies 2.37 eV higher.", "Some polarisation reaches 1 per μm at 2.62 eV, but from 3.23 to 3.72 eV none does, and only at 3.81 eV do they all. The first polarisation lies at 56° from a and the last at 47° from b, 36° apart. In between, the strongest absorption falls back to 0.00 per μm, at 3.39 eV.", "Up to 10 eV, the mean ε₂, smoothed by 0.1 eV, has peaks of 0.80 at 2.8 eV, 2.2 at 4.1 eV, 4.4 at 6.2 eV and 5.5 at 8.2 eV.", "The mean index rises by 0.1223 from 656 to 486 nm, for an Abbe number of 10.4, which doesn't count, since the crystal absorbs at or near those wavelengths.", "Sunlight (AM1.5G) offers 5.3 mA/cm² above the band gap of 2.58 eV, of which a film 500 nm thick on a mirror, with no reflection at its front, absorbs 3.7. With only the radiative loss of a perfect absorber with that gap, a film's efficiency would be 7.8%.", "A weaker band lies below the main absorption, and the onset at 1 per μm may be either's.", "The remaining notes are on the crystal's structure and ground state.", "The lowest calculated mixture of competing phases rests on the fitted energy of Fe, with which that metal's compounds are usually off by 0.1 eV for each of its atoms, and seldom by over 0.3. Alloys and other metal-rich compounds of Fe are left out in r²SCAN+U, and one of them might lower the mixture."]}, "run_times": {"this_property": ["HSE06 single point with band energies (20 atoms, 32 k-points, bands at 1 k-point, spin-polarised): 58 s on 16 vCPUs (AMD EPYC).", "r²SCAN+U single point with independent-particle optics (20 atoms, 196 k-points, 208 bands, k·p interpolation between the k-points, spin-polarised): 4.7 min on 16 vCPUs (Intel Xeon).", "r²SCAN+U single point with independent-particle optics (20 atoms, 196 k-points, 1 k-point for the optics, 68 empty bands, spin-polarised): 4.1 min on 16 vCPUs (Intel Xeon).", "Together these used 2.6 vCPU-hours."]}}